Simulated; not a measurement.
{"formula": "BiScO4", "space_group": "P2/c", "property": "band gap under pressure", "method": {"name": "r²SCAN, from cells of slightly less and more volume with the shape and atoms relaxed, at 0 K", "program": "dft", "known_error": "In our tests of r²SCAN on nine mostly stiff crystals without moments, the gap's dE/d ln V was on average 1.0 eV from the measured one and its dE/dP 7 meV per GPa, though a soft crystal's error per GPa can be many times that."}, "notes": ["The slopes leave out spin–orbit coupling, which can change them.", "The remaining notes are on the crystal's structure and ground state.", "The gap in r²SCAN is typically 20 to 30% too narrow, by our tests."], "structure": {"cell": {"a": 4.903, "b": 5.804, "c": 5.324, "beta": 91.31}, "sites": [["Bi", "2e", 0, 0.1751, 0.25], ["Sc", "2f", 0.5, 0.6643, 0.25], ["O", "4g", 0.2291, 0.1057, 0.9253], ["O", "4g", 0.2723, 0.3964, 0.4205]], "relaxed_in": "r²SCAN", "starting_structure": "a calculated one from the Open Quantum Materials Database"}, "values": {"gap_slope_with_pressure_meV_per_GPa": 35.8, "gap_slope_with_log_volume_eV": -5.37, "least_direct_gap_slope_with_log_volume_eV": -5.0, "hydrostatic_bulk_modulus_GPa": 150}, "ground_state": {"method": "r²SCAN", "program": "dft", "energy_above_hull_meV_per_atom": 23, "band_gap_eV": 1.56, "band_gap_with_spin_orbit_eV": 1.6, "magnetic_order": "none"}, "notes_on_the_results": {"notes": ["With 2% less and more volume (steps of 0.02 in ln V), and the shape and atoms relaxed, the pressure changes by +3.10 and −2.90 GPa, which is a bulk modulus of 150 GPa. Each 1% of volume changes a by 0.23%, b by 0.43% and c by 0.34%, and the angles too.", "The r²SCAN gap changes by +106 meV when squeezed and by −109 meV when stretched, so dE/d ln V is −5.37 eV and dE/dP is 35.8 meV per GPa.", "The least direct gap changes by +97 meV when squeezed and by −103 meV when stretched, so its dE/d ln V is −5.00 eV and its dE/dP is 33.4 meV per GPa."]}, "run_times": {"this_property": ["r²SCAN relaxation in a fixed cell, 7 runs (12 atoms, 256 k-points): from 12 s (3 steps) to 23 s (5 steps) on 16 vCPUs (AMD EPYC), summing to 1.9 min.", "r²SCAN single point with band energies, 3 runs (12 atoms, 60 k-points): from 13 s to 14 s (both of those: bands at 71 k-points) on 4 vCPUs (AMD EPYC), summing to 41 s.", "Together these used 34 vCPU-minutes."]}}